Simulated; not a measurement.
{"film": "amorphous In–Zn oxide (In:Zn = 1:2)", "defect": "two H in an oxygen vacancy", "method": "Plane-wave PAW DFT in VASP 6.6.1, with the potentials In_d, Ga_d_GW, Zn, O and H, at 450 eV, in a periodic amorphous cell of about 72 metal atoms, made self-consistent at the one k-point (¼, ¼, ¼). Each run begins with a rough one in PBEsol, which in a charged cell gives a BRMIX warning, as it starts from neutral atoms. Every run is a single point at a structure that r²SCAN relaxed in our DFT code, in a cell that a learned potential had quenched. A defect's structure is a minimum from a search about one site. It needn't be the lowest there, nor its charge the stable one. The cell has one defect for about 100 O, and a uniform background cancels any charge. Its O are matched to the perfect film's by the least movement, which also names any vacant site, and a distance from the defect is from the nearest of that site and its H. r²SCAN and LAK are meta-GGAs, and HSE06 is a screened hybrid. A quadrupole coupling, as NMR sees it, is C_Q = eQV_zz/h, where V_zz is the largest principal value in size of the electric field gradient at the nucleus, with the atoms at rest and no spin. η is that tensor's asymmetry, from 0 to 1, and near 1 the sign of C_Q means little. Q is 2.85783 for ²H, −25.58 for ¹⁷O, 772 for ¹¹⁵In, 107 for ⁷¹Ga and 122 for ⁶⁷Zn, in mb (Pyykkö, Mol. Phys. 116, 1328, 2018), the last good to 8%. The cores are frozen, so their polarisation is left out. The atoms described are any H, any hydroxyl's O, the nearest metal to any H on metal and, where electrons are trapped, the nearby metal or pair of metals whose spheres gain most s electrons in r²SCAN. Beside an H, those must also match the metals that hold the electrons in our DFT code. If that leaves no O or no metal, the most changed one is added, which is that within 4 Å whose 1s level the defect moves most, up or down. In, Ga and Zn count as bonded to O within 2.65, 2.35 and 2.5 Å, and to H within 2.45, 2.2 and 2.25, and H to O within 1.3.", "film's_making": "The film is modelled by 7 cubic, periodic and stoichiometric cells of 156 atoms, with no surface and no hydrogen of their own. A learned potential cooled each from a melt, at 10 K/ps from 1,900 to 700 K, at no pressure. 1 more of this film's cells was dropped for beginning to crystallise. r²SCAN relaxed the cells to zero pressure, though a cube keeps a shear stress of about 1 GPa, and aged them: it put a vacancy (neutral, and +2) or a proton at each O, or a hydride beside each metal atom, relaxed, undid that and relaxed again, and kept any form that was over 0.04 eV lower with no O–O or metal–metal bond. A wider search can still find lower ones. A sputtered or ALD film isn't made so, and its structure may differ.", "known_errors": "Against PySCF's r²SCAN with all electrons in 11 small molecules, the gradients at In, Ga and Zn were on average 10 to 12% too small with the usual potentials, and 2 to 4% with semicore ones, which free the next s and p shells. With either they were about 4% too small at O, and 3% too large at H. In four cells of amorphous InGaZnO₄, semicore potentials raised In's by 10%, Ga's by 9% and Zn's by 4%. No value here is corrected for that. In five defects' cells with the usual potentials, a cutoff of 600 eV or four k-points moved an element's in r²SCAN by under 1% on average. No larger cell was tried, and no second code has repeated a film.", "lab_check": "Against seven measured couplings of Zn, Ga and O in crystalline oxides and hydroxides, r²SCAN's median miss was 20%, which misses our bar of 15%, LAK's 20% and HSE06's 18%. r²SCAN's were 20 to 26% too small at three Ga, 43% at the one Zn, and up to 17% too large at three O. With semicore potentials, which we tried afterwards, its median miss was 18%. We found none at In or H, or in a film.", "series": "Quadrupole couplings: pairs of H in oxygen vacancies in amorphous In–Zn oxide (In:Zn = 1:2)", "cell": {"name": "cell 4, site 146", "atoms_with_no_defect": "In24 Zn48 O84", "side_Å": 12.48, "film's_density_g/cm³": 6.17}, "charge": "0", "hydrogen_is": "two H on metals", "metals_about_the_vacant_site_in_the_perfect_film": "In2Zn", "atoms_within_4_Å_of_the_defect_or_described_below,_by_their_numbers_in_this_cell,_xyz_in_Å": "the vacant site: 0.17 -0.21 -0.35; H 155: 0.00 0.00 0.00; H 156: 1.56 -0.61 -2.29; Zn 51: 1.81 -1.38 -3.73; Zn 66: 1.15 1.15 0.42; In 17: 3.11 -0.46 -1.31; In 13: -1.44 0.52 -1.05; In 20: 0.44 -2.49 0.38; Zn 27: 1.69 1.74 -3.02; O 138: -1.26 -2.27 -0.82; O 127: 2.35 1.51 -1.08; O 142: 1.79 0.66 -4.63; O 77: -0.05 -1.83 -4.07; O 92: 2.47 -2.07 -0.16; O 128: 1.87 0.39 2.04; O 84: 2.43 -3.21 -3.03; O 153: -0.31 1.70 -2.55; O 136: -2.95 -0.33 0.40; O 145: 0.62 2.76 1.31; O 96: 4.80 -0.82 -2.57; O 82: -2.35 2.36 -0.49; O 115: 0.56 -2.29 2.44; O 101: 3.35 -1.69 -5.00; O 116: -2.28 -0.43 -2.74; Zn 41: -1.25 0.76 -4.03; Zn 25: 2.56 -3.99 -1.33; Zn 67: -1.12 3.46 0.58; In 8: -1.54 -2.56 -2.89; Zn 32: -2.86 -0.84 2.24; Zn 43: 4.60 -2.51 -3.72; O 151: 4.61 0.16 0.03; Zn 70: -3.26 -2.13 -0.42; Zn 42: 1.91 -1.05 3.28", "nuclei": [{"nucleus": "²H of atom 155", "is": "an H on metal", "neighbours_(and_how_many_O_each_metal_has)": "Zn at 1.68 Å (3 O), In at 1.86 Å (4 O); nearest O at 2.72 and 2.79 Å", "C_Q_MHz": {"r²SCAN": 0.05, "LAK": 0.052, "HSE06": 0.052}, "η": {"r²SCAN": 0.76, "LAK": 0.77, "HSE06": 0.77}}, {"nucleus": "²H of atom 156", "is": "an H on metal", "neighbours_(and_how_many_O_each_metal_has)": "Zn at 1.66 Å (4 O), In at 1.84 Å (4 O); nearest O at 2.56 and 2.67 Å", "C_Q_MHz": {"r²SCAN": 0.051, "LAK": 0.052, "HSE06": 0.052}, "η": {"r²SCAN": 0.63, "LAK": 0.62, "HSE06": 0.64}}, {"nucleus": "¹⁷O of atom 138", "is": "the most changed O within 4 Å", "neighbours_(and_how_many_O_each_metal_has)": "Zn at 2.05 Å (4 O), In at 2.09 Å (4 O), In at 2.11 Å (5 O)", "from_the_defect_Å": 2.55, "in_the_perfect_film": "Zn at 1.96 Å (4 O), In at 2.07 Å (5 O), In at 2.14 Å (5 O)", "moved_from_there_Å": 0.43, "in_the_perfect_film_in_r²SCAN": {"C_Q_MHz": 5.29, "η": 0.45}, "C_Q_MHz": {"r²SCAN": -5.68, "LAK": -5.36, "HSE06": -6.01}, "η": {"r²SCAN": 0.84, "LAK": 0.85, "HSE06": 0.8}}, {"nucleus": "⁶⁷Zn of atom 66", "is": "the nearest metal to an H on metal", "neighbours": "O at 1.92, 1.93 and 1.95 Å; H at 1.68 Å; nearest metal In at 2.99 Å", "from_the_defect_Å": 1.68, "in_the_perfect_film": "O at 1.88, 1.94, 1.95 and 1.96 Å; nearest metal In at 2.87 Å", "moved_from_there_Å": 0.18, "in_the_perfect_film_in_r²SCAN": {"C_Q_MHz": 18.9, "η": 0.69}, "C_Q_MHz": {"r²SCAN": 15.0, "LAK": 15.0, "HSE06": 15.1}, "η": {"r²SCAN": 0.74, "LAK": 0.75, "HSE06": 0.76}}, {"nucleus": "⁶⁷Zn of atom 51", "is": "the nearest metal to an H on metal", "neighbours": "O at 1.94, 2.02, 2.05 and 2.23 Å; H at 1.66 Å; nearest metal In at 2.90 Å", "from_the_defect_Å": 1.66, "in_the_perfect_film": "O at 1.88, 1.92, 1.97 and 2.07 Å; nearest metal In at 2.96 Å", "moved_from_there_Å": 0.16, "in_the_perfect_film_in_r²SCAN": {"C_Q_MHz": 30.5, "η": 0.7}, "C_Q_MHz": {"r²SCAN": -8.2, "LAK": -8.5, "HSE06": -8.3}, "η": {"r²SCAN": 0.81, "LAK": 0.72, "HSE06": 0.69}}], "other_atoms_within_4_Å": {"columns": "the atom (and its neighbours), its distance from the defect in Å, C_Q in MHz in the perfect film in r²SCAN, the same here in r²SCAN, LAK and HSE06, and η here in r²SCAN", "rows": ["In 17 (4 O and 1 H, was 5 O) 1.84 100 -197 -199 -208 0.56", "In 13 (4 O and 1 H, was 5 O) 1.86 124 -97 -97 -100 0.16", "In 20 (4 O, was 5 O) 2.41 -235 188 187 201 0.38", "Zn 27 (4 O) 2.46 -18.0 -18.4 -18.8 -19.2 0.39", "O 127 (InZn3) 2.56 -1.40 -1.50 -1.49 -1.48 0.93", "O 142 (InZn3, was In2Zn2) 2.67 3.14 -2.73 -2.65 -2.83 0.83", "O 77 (In2Zn, was In2Zn2) 2.70 -3.17 4.61 4.35 4.81 0.89", "O 92 (In2Zn2) 2.74 2.35 -2.87 -2.76 -3.01 0.81", "O 128 (InZn3) 2.79 2.23 -3.03 -2.89 -3.05 0.57", "O 84 (InZn3, was InZn2) 2.84 2.93 3.53 3.30 3.70 0.40", "O 153 (InZn3) 2.95 -2.80 2.78 2.66 2.88 0.80", "O 136 (InZn3) 2.99 2.47 2.90 2.68 3.01 0.48", "O 145 (InZn3) 3.12 2.88 -2.15 -2.11 -2.20 0.64", "O 96 (In2Zn2) 3.26 0.76 1.20 1.23 1.20 0.58", "O 82 (InZn3) 3.37 2.11 2.28 2.12 2.41 0.62", "O 115 (InZn3) 3.40 -2.55 -3.59 -3.41 -3.80 0.60", "O 101 (In2Zn2) 3.42 -2.05 1.45 1.32 1.61 0.58", "O 116 (In2Zn2) 3.43 1.94 1.60 1.58 1.66 0.63", "Zn 41 (4 O, was 5 O) 3.58 -12.7 -17.4 -17.7 -18.2 0.31", "Zn 25 (5 O) 3.66 -28.7 -28.7 -29.1 -29.9 0.86", "Zn 67 (4 O) 3.68 18.4 19.1 19.5 19.4 0.17", "In 8 (5 O) 3.71 225 147 146 156 0.32", "Zn 32 (4 O, was 3 O) 3.73 52.1 44.6 45.7 45.4 0.12", "Zn 43 (5 O, was 4 O) 3.86 19.8 -19.9 -20.4 -20.4 0.29", "O 151 (In2Zn2, was In2Zn) 3.90 3.03 2.86 2.70 3.02 0.82", "Zn 70 (4 O) 3.92 17.9 19.9 20.2 19.9 0.80", "Zn 42 (4 O) 3.94 20.3 -25.1 -25.4 -26.2 0.92"]}, "run_times": ["r²SCAN ground state, with core levels and field gradients, in VASP, 2 runs (156 to 157 atoms): 579 to 675 s each on 16 vCPUs (AMD EPYC, Intel Xeon).", "LAK ground state, with core levels and field gradients, in VASP (157 atoms): 759 s on 16 vCPUs (Intel Xeon).", "HSE06 ground state, with core levels and field gradients, in VASP (157 atoms): 1,923 s on 16 vCPUs (Intel Xeon)."]}